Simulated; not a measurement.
{"formula": "Ti3VSn2N2", "space_group": "P3m1", "property": "Bader charges", "method": {"name": "r²SCAN, with Bader's analysis of the density", "program": "our DFT code", "known_error": "In our tests on over 100 crystals, our DFT code's and VASP's mean charges of an element differed by 0.01 e in the median, and by about 0.3 e at most, in perchlorates, where our DFT code's match a calculation with all the electrons."}, "notes": ["Sites are numbered by element in the order of the structure's list, and are given only where an element's atoms differ by 0.05 e or more.", "A Bader charge is not an oxidation state: in a salt it's usually smaller, and in an alloy it also counts how the atoms share the space.", "Our own script averages the atoms' charges, and gives any maximum of the density on a bond between two like atoms of a non-metal or metalloid to those atoms.", "Electrons between the atoms, as in an electride, count as an atom's unless the density has a maximum there.", "The values leave out spin–orbit coupling.", "The remaining notes are on the crystal's structure and ground state.", "r²SCAN can give a metal moments that are too large, or that the real one lacks, and can choose the wrong order."], "caution": "The crystal's structure or ground state is in some doubt; see the notes after the results.", "structure": {"cell": {"a": 3.156, "c": 13.185}, "sites": [["Ti", "1a", 0, 0, 0], ["Ti", "1a", 0, 0, 0.3503], ["Ti", "1b", "1/3", "2/3", 0.5086], ["V", "1b", "1/3", "2/3", 0.8524], ["Sn", "1a", 0, 0, 0.6843], ["Sn", "1b", "1/3", "2/3", 0.1758], ["N", "1c", "2/3", "1/3", 0.4297], ["N", "1c", "2/3", "1/3", 0.923]], "relaxed_in": "r²SCAN", "starting_structure": "a calculated one, made by putting other elements into a structure from the Materials Project or the Crystallography Open Database and relaxing it with the learned potential PET-OMat"}, "values": {"mean_charges_e": {"Ti": 1.44, "V": 1.17, "Sn": -0.84, "N": -1.9}, "charges_of_unlike_sites_e": {"Sn1": -0.78, "Sn2": -0.91, "N1": -1.96, "N2": -1.85}, "mean_basin_volumes_Å3": {"Ti": 9.9, "V": 10.2, "Sn": 25.2, "N": 11.7}}, "ground_state": {"method": "r²SCAN", "program": "our DFT code", "energy_above_hull_meV_per_atom": 67, "magnetic_order": "antiferromagnetic"}, "notes_on_the_results": {"notes": ["The remaining notes are on the crystal's structure and ground state.", "In its magnetic order, a distortion shifts atoms by up to 0.02 Å, which is averaged out in the structure that is given."]}, "run_times": {"this_property": ["Our DFT code, r²SCAN single point with Bader charges (32 atoms, 400 k-points, spin-polarised): 40 min on 16 vCPUs (AMD EPYC)."]}}